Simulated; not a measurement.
{"formula": "Ba3Ni2NpO9", "space_group": "P-3m1", "property": "band gap", "method": {"name": "HSE06, without phonons or spin–orbit coupling", "program": "dft"}, "notes": ["HSE06 exaggerates a metal's splitting of the spins, and can make a half-metal of one that really has no such gap, or no moments.", "The calculation keeps the crystal's symmetry, so it could miss a gap that needs orbitals or charges to order, or atoms to pair.", "The remaining notes are on the crystal's structure and ground state.", "A partly filled 5f shell has several states in r²SCAN, and a calculation can end in one that is up to 0.1 eV per atom above the lowest, with another gap and another ranking of the magnetic orders.", "The ground state's moments on neptunium are the spins alone, without the orbital moments that spin–orbit coupling brings. The real moments on neptunium, and their order, may be quite different, or they may vanish.", "r²SCAN+U can choose the wrong magnetic order, or give one to a crystal that really has none."], "caution": "Some of these results are doubtful; see the notes after them.", "values": {"band_gap_eV": 0.0, "gap_of_one_spin_eV": 3.85, "sizes_of_the_largest_moments_within_atomic_spheres_μB": {"Ni": 1.36, "Np": 1.13, "O": 0.3}}, "structure": {"cell": {"a": 5.731, "c": 7.129}, "sites": [["Ba", "1a", 0, 0, 0], ["Ba", "2d", "1/3", "2/3", 0.306], ["Ni", "2d", "1/3", "2/3", 0.839], ["Np", "1b", 0, 0, 0.5], ["O", "3e", 0.5, 0, 0], ["O", "6i", 0.168, 0.832, 0.6685]], "relaxed_in": "r²SCAN+U (U = 2.4 eV on Ni)", "starting_structure": "a calculated one from the Alexandria database"}, "ground_state": {"method": "r²SCAN+U", "program": "dft", "energy_above_hull_meV_per_atom": 74, "band_gap_eV": 0.0, "band_gap_with_spin_orbit_eV": 0.0, "magnetic_order": "ferromagnetic"}, "notes_on_the_results": {"notes": ["It is a half-metal in HSE06: the minority spin has a gap of 3.85 eV, with the Fermi level about 0.7 eV above the gap's lower edge.", "In r²SCAN+U it is a half-metal too.", "The remaining notes are on the crystal's structure and ground state.", "The ground state's Fermi level lies about 1.2 eV below a gap of about 1.0 eV, with 2 holes between them for every 15 atoms. r²SCAN puts the filled 5f levels of neptunium too high and the empty ones too low, which can close a gap, and then makes its magnetic order unreliable.", "The crystal comes out as a metal with its U, which suits insulators: a U favours moments, and an order of charges or orbitals that would open a gap can be missed."], "on_the_method": {"known_error": "In our tests HSE06 and r²SCAN disagreed on which magnets are half-metals, as on Co₂MnSi and Co₂FeSi, and we have no test of one spin's gap against measurement."}}, "run_times": {"this_property": ["HSE06 single point with band energies, 4 runs (15 atoms, 100 k-points, bands at 8 k-points, spin-polarised): 6.5 to 16 min each on 16 vCPUs (Intel Xeon), summing to 45 min.", "PBEsol+U single point, 8 runs (15 atoms, 18 k-points, spin-polarised): 7 to 25 s each on 4 vCPUs, summing to 2.0 min.", "PBEsol+U search for the lowest filling of the orbitals (15 atoms, 18 k-points, spin-polarised, light settings): 31 s on 4 vCPUs (Intel Xeon).", "Together these used 12 vCPU-hours."]}}